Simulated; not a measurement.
{"formula": "Cu2MgSiSe3S", "space_group": "Cm", "property": "band gap under pressure", "method": {"name": "r²SCAN, from cells of slightly less and more volume with the shape and atoms relaxed, at 0 K", "program": "dft", "known_error": "In our tests of r²SCAN on nine mostly stiff crystals without moments, the gap's dE/d ln V was on average 1.0 eV from the measured one and its dE/dP 7 meV per GPa, though a soft crystal's error per GPa can be many times that."}, "notes": ["The remaining notes are on the crystal's structure and ground state.", "r²SCAN puts Cu's and Ag's filled d levels too high, so such a compound's gap is typically 0.6 to 1.1 eV too narrow, and can close."], "values": {"gap_slope_with_pressure_meV_per_GPa": 70.4, "gap_slope_with_log_volume_eV": -4.91, "least_direct_gap_slope_with_log_volume_eV": -4.91, "hydrostatic_bulk_modulus_GPa": 69.7}, "structure": {"cell": {"a": 7.922, "b": 7.937, "c": 6.629, "beta": 126.18}, "sites": [["Cu", "4b", 0, 0.2359, 0], ["Mg", "2a", 0.4812, 0, 0.4739], ["Si", "2a", 0.9988, 0, 0.4828], ["Se", "2a", 0.6395, 0, 0.2252], ["Se", "4b", 0.1235, 0.2298, 0.7423], ["S", "2a", 0.0955, 0, 0.2384]], "relaxed_in": "r²SCAN", "starting_structure": "a calculated one from the Open Quantum Materials Database"}, "ground_state": {"method": "r²SCAN", "program": "dft", "energy_above_hull_meV_per_atom": 20, "band_gap_eV": 1.46, "magnetic_order": "none"}, "notes_on_the_results": {"notes": ["With 2% less and more volume (steps of 0.02 in ln V), and the shape and atoms relaxed, the pressure changes by +1.46 and −1.33 GPa, which is a bulk modulus of 69.7 GPa. Each 1% of volume changes a by 0.29%, b by 0.30% and c by 0.36%, and the angles too.", "The r²SCAN gap changes by +100 meV when squeezed and by −97 meV when stretched, so dE/d ln V is −4.91 eV and dE/dP is 70.4 meV per GPa.", "The gap stays direct, so the least direct gap has nearly the same slope."]}, "run_times": {"this_property": ["r²SCAN relaxation in a fixed cell, 7 runs (8 atoms, 245 k-points): from 9 s (1 step) to 30 s (5 steps) on 16 vCPUs (AMD EPYC), summing to 2.0 min.", "r²SCAN single point with band energies, 3 runs (8 atoms, 60 k-points): from 45 s (bands at 67 k-points) to 47 s (bands at 73 k-points) on 4 vCPUs (Intel Xeon), summing to 2.3 min.", "Together these used 42 vCPU-minutes."]}}